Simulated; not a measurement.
{"formula": "Ce5AgSn3", "space_group": "P6_3/mcm", "property": "surface energy and work function", "of": {"face": "(0 0 0 1)", "terminations": ["2 Ce (out of Ce2Ag), with Ce3Sn3 at 1.66 Å beneath it as cut", "Ag (out of Ce2Ag), with Ce3Sn3 at 1.65 Å beneath it as cut"]}, "method": {"name": "r²SCAN on a slab", "program": "dft"}, "notes": ["The cut shares one plane's atoms unevenly between the two sides, and a face that ends in a whole plane can have very different values.", "The cut breaks 14.9 Ce–Sn (3.42 to 3.47 Å), 9.9 Ce–Ce (3.31 to 3.86 Å), 3.7 Ce–Ag (3.19 Å) and 1.2 Ag–Ag (3.31 Å) bonds per nm², for the two new faces together.", "The slab's two sides differ, so its energy and stress are their means, and any pair of numbers is in the order of the terminations.", "The slab is bare and stoichiometric. A learned potential (PET-OMat) chose its cut and starting positions, from which r²SCAN relaxed it, with its middle held.", "The values leave out spin–orbit coupling.", "The remaining notes are on the crystal's structure and ground state.", "r²SCAN leaves the 4f electron of trivalent Ce at the Fermi level, which can make an insulator a metal. A partly filled 4f shell has several states in r²SCAN, and a calculation can end in one that is up to 0.1 eV per atom above the lowest.", "r²SCAN can give a metal moments that are too large, or that the real one lacks, and can choose the wrong order."], "caution": "Some of these results are doubtful; see the notes after them.", "values": {"mean_surface_energy_J_per_m2": null, "work_function_eV": null}, "structure": {"cell": {"a": 9.652, "c": 6.619}, "sites": [["Ce", "4d", "1/3", "2/3", 0], ["Ce", "6g", 0.2831, 0, 0.25], ["Ag", "2b", 0, 0, 0], ["Sn", "6g", 0.6283, 0, 0.25]], "relaxed_in": "r²SCAN", "starting_structure": "a calculated one from the Materials Project", "slab": {"atoms": 36, "thickness_A": 13.2, "surface_cell": {"a": 9.65, "b": 9.65, "gamma": 120.0}}}, "ground_state": {"method": "r²SCAN", "program": "dft", "energy_above_hull_meV_per_atom": 14, "magnetic_order": "ferromagnetic"}, "notes_on_the_results": {"notes": ["Those differ slightly, which adds to the error of any difference between the runs, and can by itself fail a check.", "The slab, or the cell that it's set against, may not have kept the crystal's state of spins and orbitals. So its figures are unreliable, and none is given as a value."], "on_the_method": {"known_error": "None applies, since it gives no value."}}, "run_times": {"this_property": ["The learned potential PET-OMat, first guess at the structure, which DFT may not use (18 atoms): 8 s on 4 vCPUs (AMD EPYC).", "The learned potential PET-OMat, screening and relaxations of candidate slabs, 4 runs (at most 96 atoms): from 2.0 min (1 face) to 5.8 min (11 faces) on 16 vCPUs, summing to 13 min.", "r²SCAN relaxation in a fixed cell, 2 runs (36 atoms, 16 k-points, spin-polarised, cell with vacuum): 47 min (14 steps) and 82 min (50 steps) on 16 vCPUs.", "r²SCAN relaxation in a fixed cell (72 atoms, 12 k-points, spin-polarised, cell with vacuum, 16 steps): 50 min on 32 vCPUs (Intel Xeon).", "r²SCAN single point, 3 runs (spin-polarised): from 7.9 min (18 atoms, 390 k-points) to 32 min (36 atoms, 30 k-points, cell with vacuum) on 16 vCPUs, summing to 69 min.", "r²SCAN single point (72 atoms, 24 k-points, spin-polarised, cell with vacuum): 67 min on 32 vCPUs (Intel Xeon).", "r²SCAN relaxation in a fixed cell, unfinished (72 atoms, 12 k-points, spin-polarised, cell with vacuum): 5.2 h on 32 vCPUs (AMD EPYC).", "r²SCAN relaxation in a fixed cell, with its SCF unconverged, 2 runs (72 atoms, 8 k-points, spin-polarised, cell with vacuum): 2.3 to 4.9 h each on 32 vCPUs.", "r²SCAN relaxation in a fixed cell, with its SCF unconverged, 4 runs (36 atoms, spin-polarised, cell with vacuum): from 27 min (16 k-points) to 82 min (24 k-points, 2 steps) on 16 vCPUs, summing to 3.9 h.", "r²SCAN relaxation in a fixed cell, out of memory, 2 runs (spin-polarised, cell with vacuum): 2 s (36 atoms, 24 k-points) and 7 s (72 atoms, 8 k-points) on 32 vCPUs.", "r²SCAN relaxation in a fixed cell, 2 runs (36 atoms, spin-polarised, cell with vacuum): 3.7 h (24 k-points, 7 steps) and 3.9 h (16 k-points, 13 steps) on 32 vCPUs (Intel Xeon).", "r²SCAN single point, with its SCF unconverged, 2 runs (36 atoms, spin-polarised, cell with vacuum): 40 min (36 k-points) and 1.9 h (54 k-points) on 16 vCPUs.", "r²SCAN single point, 3 runs (36 atoms, spin-polarised): from 67 min (240 k-points) to 2.9 h (36 k-points, cell with vacuum) on 32 vCPUs (Intel Xeon), summing to 6.8 h.", "r²SCAN single point, 2 runs (18 atoms, spin-polarised): 11 min (360 k-points) and 41 min (432 k-points) on 16 vCPUs (Intel Xeon).", "Together these used 1092 vCPU-hours.", "These runs were for 8 cuts of its faces together."]}}